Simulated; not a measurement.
{"formula": "Zr2BS", "space_group": "R-3m", "property": "relaxed structure and formation energy", "method": {"name": "r²SCAN", "program": "dft", "known_error": "On compounds other than oxides and halides in our tests, it missed measured formation enthalpies by 0.06 eV per atom and volumes by 1.6% on average. Its competing phases and elements may have used any of our builds. Put on one zero, their energies agreed within 0.13 meV per atom in nine of ten, but about one magnetic run in fifty ended in another state."}, "notes": ["A learned potential took the relaxation's first steps, and DFT finished it. No distortion of lower symmetry was looked for, except any that an order of spins or orbitals brings, so the crystal may be unstable against one.", "The hull is built from a list of measured and predicted phases of these elements, in the same method. Most of those were relaxed by a learned potential and then loosely by DFT, which in a few left the potential's cell as it was.", "In our tests the cohesive energies of 22 transition metals missed by 0.4 eV per atom on average, and a compound carries its elements' errors in proportion.", "The states at the Fermi level are averaged over about 0.1 eV."], "values": {"formation_energy_eV_per_atom": -1.359, "energy_above_hull_meV_per_atom": 23, "cohesive_energy_eV_per_atom": 6.49, "band_gap_eV": 0.0, "states_at_fermi_level_per_eV_per_atom": 0.31, "unenhanced_sommerfeld_coefficient_mJ_per_K2_per_mol_of_atoms": 0.73, "density_g_per_cm3": 5.68, "volume_Å3_per_atom": 16.48, "magnetic_order": "none", "dimensions_of_bonding": 3, "is_polar": false, "nearest_neighbours_Å": {"Zr–B": 2.41, "Zr–S": 2.69}, "neighbours": {"Zr": "3 B at 2.41 Å, 3 S at 2.69 Å and 9 Zr (3 at 3.29 and 6 at 3.54 Å) [ZrB₃S₃ octahedron, angles 82 to 94°]", "B": "6 Zr at 2.41 Å", "S": "6 Zr at 2.69 Å"}, "lowest_mixture_of_other_formulas": [{"formula": "Zr3BS2", "space_group": "C2/m", "share_of_atoms": 0.5, "formation_energy_eV_per_atom": -1.509, "structure_is_from": "Alexandria"}, {"formula": "ZrB2", "space_group": "P6/mmm", "share_of_atoms": 0.25, "formation_energy_eV_per_atom": -1.063, "structure_is_from": "the Materials Project"}, {"formula": "Zr2S", "space_group": "Pnnm", "share_of_atoms": 0.25, "formation_energy_eV_per_atom": -1.25, "structure_is_from": "the Materials Project"}], "energy_above_that_mixture_meV_per_atom": -26}, "structure": {"cell": {"a": 3.538, "c": 18.249}, "sites": [["Zr", "6c", 0, 0, 0.2627], ["B", "3a", 0, 0, 0], ["S", "3b", 0, 0, 0.5]], "relaxed_in": "r²SCAN", "before_relaxation": {"source": "a calculated one from the Alexandria database", "space_group": "R-3m", "cell": {"a": 3.545, "c": 18.278}, "sites": [["Zr", "6c", 0, 0, 0.2625], ["B", "3a", 0, 0, 0], ["S", "3b", 0, 0, 0.5]]}}, "notes_on_the_results": {"notes": ["Through its 3 S, Zr shares edges with 3 Zr, and corners with 9 Zr (Zr–S–Zr 82 to 180°). That count leaves out B.", "The formation energy is relative to ω-Zr (lower in r²SCAN than its usual form), α-rhombohedral B and orthorhombic S₈.", "The crystal lies 23 meV per atom above another structure of this formula, one from OQMD in space group P6_3/mmc. That structure has a formation energy of −1.382 eV per atom and 16.6 Å³ per atom, and is listed with 8 atoms in its primitive cell. On its own mesh of k-points, that structure's gap is zero in r²SCAN.", "No lower state came from starting with parallel spins."]}, "run_times": {"relaxation_and_ground_state": ["The learned potential PET-MAD, first guess at the structure, which DFT may not use (4 atoms): 11 s on 4 vCPUs (Intel Xeon).", "r²SCAN single point, 4 runs (4 atoms): from 4 s (500 k-points, light settings) to 10 s (500 k-points, spin-polarised, light settings) on 4 vCPUs (AMD EPYC), summing to 29 s.", "r²SCAN relaxation (4 atoms, 578 k-points, 5 steps): 9 s on 4 vCPUs (AMD EPYC).", "r²SCAN relaxation (4 atoms, 4,000 k-points, 5 steps): 10 s on 16 vCPUs (AMD EPYC).", "r²SCAN single point with band energies (4 atoms, 864 k-points, bands at 396 k-points): 21 s on 4 vCPUs (AMD EPYC).", "Together these used 7.3 vCPU-minutes."]}}